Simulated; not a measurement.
{"formula": "V4SiSe4", "space_group": "Pbam", "property": "relaxed structure and formation energy", "method": {"name": "r²SCAN+rVV10", "program": "dft", "known_error": "On crystals of molecules or chains in our tests, it missed measured formation enthalpies by 0.07 eV per atom and volumes by 3% on average. Its competing phases and elements may have used any of our builds. Put on one zero, their energies agreed within 0.13 meV per atom in nine of ten, but about one magnetic run in fifty ended in another state."}, "notes": ["The hull is built from a list of measured and predicted phases of these elements, in the same method. Most of those were relaxed by a learned potential and then loosely by DFT, which in a few left the potential's cell as it was.", "In our tests the cohesive energies of 22 transition metals missed by 0.4 eV per atom on average, and a compound carries its elements' errors in proportion.", "A label such as V1 counts that element's sites, in the structure's order.", "The formation energy is relative to bcc V, diamond Si and trigonal Se.", "Our list of phases has no other structure of this formula, so none was compared."], "caution": "Some of these results are doubtful; see the notes after them.", "structure": {"cell": {"a": 9.586, "b": 16.721, "c": 4.43}, "sites": [["V", "4g", 0.0683, 0.1233, 0], ["V", "4g", 0.2161, 0.9616, 0], ["V", "4h", 0.1044, 0.8854, 0.5], ["V", "4h", 0.2006, 0.0602, 0.5], ["Si", "4e", 0, 0, 0.25], ["Se", "4g", 0.1743, 0.5971, 0], ["Se", "4g", 0.1681, 0.8152, 0], ["Se", "4h", 0.1083, 0.2001, 0.5], ["Se", "4h", 0.1516, 0.4367, 0.5]], "relaxed_in": "r²SCAN+rVV10", "before_relaxation": {"source": "a guess, made by putting other elements into a known structure and scaling its cell", "space_group": "Pbam", "cell": {"a": 10.384, "b": 18.011, "c": 4.73}, "sites": [["V", "4g", 0.0655, 0.1195, 0], ["V", "4g", 0.2086, 0.9631, 0], ["V", "4h", 0.1012, 0.8892, 0.5], ["V", "4h", 0.1935, 0.0587, 0.5], ["Si", "4e", 0, 0, 0.2549], ["Se", "4g", 0.1655, 0.6004, 0], ["Se", "4g", 0.1725, 0.8094, 0], ["Se", "4h", 0.1105, 0.2064, 0.5], ["Se", "4h", 0.1422, 0.435, 0.5]]}}, "values": {"formation_energy_eV_per_atom": -0.821, "energy_above_hull_meV_per_atom": 144, "cohesive_energy_eV_per_atom": 4.75, "band_gap_eV": 0.0, "states_at_fermi_level_per_eV_per_atom": 0.1, "unenhanced_sommerfeld_coefficient_mJ_per_K2_per_mol_of_atoms": 0.24, "density_g_per_cm3": 5.12, "volume_Å3_per_atom": 19.72, "magnetic_order": "none", "dimensions_of_bonding": 1, "is_polar": false, "nearest_neighbours_Å": {"Si–Si": 2.21, "V–Si": 2.43, "V–Se": 2.49}, "neighbours": {"V1, V2, V3 and V4": "2 Si at 2.43 to 2.44 Å, 4 Se at 2.49 to 2.59 Å and 6 V at 2.76 to 3.07 Å", "Si": "2 Si at 2.21 and 2.22 Å and 8 V (4 at 2.43 and 4 at 2.44 Å)", "Se1, Se2, Se3 and Se4": "4 V at 2.49 to 2.59 Å"}, "lowest_mixture_of_other_formulas": [{"formula": "VSe", "space_group": "P6_3/mmc", "share_of_atoms": 0.444, "formation_energy_eV_per_atom": -1.064, "structure_is_from": "the Materials Project"}, {"formula": "V3Se4", "space_group": "C2/m", "share_of_atoms": 0.389, "formation_energy_eV_per_atom": -1.055, "structure_is_from": "the Materials Project"}, {"formula": "VSi2", "space_group": "P6_222", "share_of_atoms": 0.167, "formation_energy_eV_per_atom": -0.493, "structure_is_from": "the Materials Project"}], "energy_above_that_mixture_meV_per_atom": 144}, "notes_on_the_results": {"notes": ["DFT reaches this structure both by itself and after a learned potential has taken the relaxation's first steps. No distortion of lower symmetry was looked for, except any that an order of spins or orbitals brings, so the crystal may be unstable against one.", "The states at the Fermi level are averaged over about 0.1 eV. Its bands overlap so little that this average may be what gives it most of them, so they and the Sommerfeld coefficient are only rough.", "Through its 4 Se, each V shares edges with 4 V, and corners with 4 V (V–Se–V 75 to 118°). That count leaves out Si.", "The strongest bonds, judged by their lengths, form chains, and the shortest contact between those is Se–Se at 3.60 Å.", "No lower state came from starting with parallel or opposed spins.", "Any gap is under 0.05 eV, as the valence and conduction bands touch or nearly do.", "Its bands, in r²SCAN+rVV10, touch or overlap only slightly, and that functional can close a real gap."]}, "run_times": {"relaxation_and_ground_state": ["The learned potential PET-OMat, first guess at the structure, which DFT may not use (36 atoms): 21 s on 4 vCPUs (AMD EPYC).", "r²SCAN+rVV10 single point, 8 runs (36 atoms): from 15 s (36 k-points, light settings) to 70 s (36 k-points, spin-polarised, light settings) on 16 vCPUs (Intel Xeon), summing to 4.4 min.", "r²SCAN+rVV10 relaxation, 7 runs (36 atoms): from 36 s (16 k-points, 4 steps) to 2.0 min (128 k-points, 3 steps) on 16 vCPUs (Intel Xeon), summing to 8.7 min.", "r²SCAN+rVV10 single point with band energies, 3 runs (36 atoms, 72 k-points): from 22 s (bands at 20 k-points) to 66 s (bands at 97 k-points) on 16 vCPUs, summing to 2.5 min.", "Together these used 4.2 vCPU-hours."]}}